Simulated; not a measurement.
{"fragment": "SiH3", "formula": "SiH3", "covered_by": "Cl*, 7 in the cell, or 6.9 a nm²", "face": "Ru(0001)", "about": "Part of a network of reactions for the thermal atomic layer deposition of Ru on itself. The slab was cut from the crystal at rev-vdW-DF2's lattice (a = 2.711, c = 4.276 Å), and is 6.4 Å thick, with its lowest 50% of atoms held. In rev-vdW-DF2's tests of this slab with Cl, CO and an adatom, a finer k-mesh than the energies' moved an energy of adsorption by up to 0.01 eV (0.5%), a wider cell (where the site was the same) by 0.01 eV (0.6%), and more held layers by 0.07 eV (3.3%), where the percentages are of those energies' mean size.", "method": "Plane-wave PAW DFT in our DFT code. rev-vdW-DF2 made the structures and vibrations, from starts that learned potentials proposed, and r²SCAN+rVV10, optB88-vdW and RPBE are single points on those structures. optB88-vdW is close kin to rev-vdW-DF2, so their agreement shows little. RPBE has no dispersion, so it binds large fragments too weakly, to the slab and to each other. A star marks what is adsorbed. Energies are electronic, with no zero-point energy unless they say so. PET-MAD ran with D3 dispersion. The slab is Ru64, with its lowest 32 atoms held, in a cell of 1.02 nm² by 22.5 Å, with a dipole correction. Its k-mesh is 2×2 shifted for structures and 3×3 shifted for energies, which are extrapolated from a Gaussian smearing of 0.2 eV. Each energy had a search for lower electronic states. rev-vdW-DF2's also tested for a magnet, and the other methods have spin only where it found one. In a bond or a structure the slab's atoms are marked (s) and the layer's (l), and z is from the slab's highest atom under the layer alone. Atoms count as bonded within 1.22 times the sum of their covalent radii plus 0.1 Å, and hollows of different stacking aren't told apart. Wavenumbers are with the slab held still, so by the reduced mass the stretch of a bond to one of its atoms is too low, by up to about half where that atom is much the lighter. The layer is held still too, so the stretch of a heavy atom's bond to one of its light atoms can be several times too low. The layer's copies are spectators, and whatever the equation names is added to them. Every structure has that same count, which stay whole on the slab but are arranged anew, and its energy is taken against the layer alone, as its own search arranged it, which needn't be the lowest way. What is added can squeeze the spectators into the rest of a small cell, which can cost more than on a wide face at this coverage. Only a metal atom that is added, bare or in a complex, may bond to spectators, and not if one of its ligands is their like. Any other bond to one counts as another species, and so as another step. Whether such a layer would form, or last at a process's temperature, isn't tested here.", "the_layer_alone_in_rev-vdW-DF2": {"copies_by_their_bonds": {"Cl to 2 Ru": 6, "Cl to 3 Ru": 1}}, "known_errors": ["Against 9 binding energies of H, O and small molecules on Ru, Rh and Ir, derived from measurements, the mean absolute error was 0.33 eV (29% of the mean size) in rev-vdW-DF2, 0.49 (43%) in r²SCAN+rVV10, 0.33 (29%) in optB88-vdW and 0.29 (25%) in RPBE. In rev-vdW-DF2, all of them were too strong. RPBE's error is mostly that of NH₃ and two alkanes, which it binds too weakly or not at all. In rev-vdW-DF2, 7 differences between them of over 0.2 eV (0.61 on average) were 25% off, and 100% had the right sign. So rev-vdW-DF2 missed our pass mark (0.2 eV and 25%, with differences under 50% off and 85% right in sign). Trends between faces are barely tested. No measured case had a halogen, a precursor or a large ligand, or was on Mo or a compound.", "That check is of clean faces. Among spectators only two values were checked, water's binding among O on Ru and CO's barrier to burning among O on Rh (with 0.44 of a layer, against the measured 0.5), and the mean absolute error was 0.18 eV (20% of the mean size) in rev-vdW-DF2, 0.33 (37%) in r²SCAN+rVV10, 0.18 (21%) in optB88-vdW and 0.27 (30%) in RPBE. These are too few for a pass.", "A lower arrangement may exist. A fragment that is no step's reactant has seldom had such a start.", "Of 161 random states and tops on covered faces, a search twice as long from another seed found one lower by over 0.1 eV for 29 (18%), by 1.12 eV at most, and only a higher one for 25. It found one for 1 of the 2 that had none.", "In 14 random cases with no spin in the narrower cells, VASP's r²SCAN+rVV10 gave the saddles' heights over their two ends within 0.008 eV of this program's on average (1.0% of their mean size), and 0.04 eV at worst."], "search": "The learned potential PET-MAD relaxed 72 starts, and then 32 changes to the lowest. Some were set aside, as it bonded to a spectator (24 starts); it broke up (2 starts). Another learned potential relaxed the lowest again. DFT relaxed 5 of the proposed structures.", "reaction": "SiH4(g) → SiH3* + 0.5 H2(g)", "its_energy_eV": {"covered": {"rev-vdW-DF2": -1.06, "r²SCAN+rVV10": -1.3, "optB88-vdW": -0.87, "RPBE": -0.16, "range": "1.14 eV, 135% of their mean size (0.43 eV without RPBE)", "signs": "agree"}, "clean": {"rev-vdW-DF2": -2.6, "r²SCAN+rVV10": -2.98, "optB88-vdW": -2.37, "RPBE": -1.96}}, "rise_from_the_clean_face_eV": {"rev-vdW-DF2": 1.54, "r²SCAN+rVV10": 1.69, "optB88-vdW": 1.51, "RPBE": 1.8, "range": "0.29 eV, 18% of their mean size (0.18 eV without RPBE)", "signs": "agree"}, "in_rev-vdW-DF2": {"bonded": "Si to 3 Ru; H to 1 Ru (×2)", "bonded_on_the_clean_face": "Si to 3 Ru; H to 1 Ru (×2)", "bonds_to_the_slab_Å": {"Si1–Ru(s)": [2.37, 2.38, 2.38], "H2–Ru(s)": [1.71], "H4–Ru(s)": [1.72]}, "own_bonds_Å": {"Si1–H2": 1.76, "Si1–H3": 1.49, "Si1–H4": 1.73}, "bader_charge_e": 0.36, "bader_charges_e": {"Si1": 1.7, "H2": -0.36, "H3": -0.59, "H4": -0.38}, "work_function_eV": {"the_layer_alone": 5.51, "with_it": 5.4}, "wavenumbers_cm-1": "208 231 352 430 520 551 594 935 1016 1636 1672 2165", "to_the_nearest_spectators_Å": ["H4–Cl(l) 2.71", "Si1–Cl(l) 3.21", "H2–Cl(l) 3.29"], "structure_Å": "Si1 0.00 0.00 1.78; H2 -1.58 -0.77 1.70; H3 0.15 -0.10 3.25; H4 -0.21 1.71 1.70; Ru(s) -1.33 -0.83 0.01; Ru(s) 0.06 1.59 0.00; Ru(s) 1.49 -0.83 0.12; Cl(l) 1.17 3.96 2.33; Cl(l) 2.90 -1.36 2.00; Cl(l) -4.56 -2.12 2.02"}, "run_times": ["a search for a fragment's layers with the learned potential PET-MAD (77 atoms): 969 s on 16 vCPUs (AMD EPYC).", "anneals by molecular dynamics, and relaxations with a learned potential, and not DFT (71 atoms): 131 s on one shared H100.", "relaxations with a learned potential, and not DFT, 2 runs (71 to 75 atoms): 1 to 2 s each on one shared H100.", "rev-vdW-DF2 relaxation of a slab in our DFT code, 9 runs (71 to 75 atoms): 60 to 99 s each on 16 vCPUs (AMD EPYC, Intel Xeon).", "rev-vdW-DF2 single point on a slab in our DFT code, with a search for lower electronic states, 3 runs (71 to 75 atoms): 17 to 355 s each on 16 vCPUs (AMD EPYC).", "a search for a fragment's poses with the learned potential PET-MAD (68 atoms): 102 s on 16 vCPUs (AMD EPYC).", "a search for a fragment's poses among spectators with the learned potential PET-MAD (75 atoms): 366 s on 16 vCPUs (Intel Xeon).", "r²SCAN+rVV10 single point on a slab in our DFT code, with a search for lower electronic states, 2 runs (71 to 75 atoms): 113 to 356 s each on 16 vCPUs (AMD EPYC, Intel Xeon).", "optB88-vdW single point on a slab in our DFT code, with a search for lower electronic states, 2 runs (71 to 75 atoms): 39 to 47 s each on 16 vCPUs (AMD EPYC).", "RPBE single point on a slab in our DFT code, with a search for lower electronic states, 2 runs (71 to 75 atoms): 28 to 64 s each on 16 vCPUs (AMD EPYC, Intel Xeon).", "rev-vdW-DF2 force constants of an adsorbate by finite differences in our DFT code (75 atoms): 834 s on 16 vCPUs (Intel Xeon)."]}